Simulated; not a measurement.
{"formula": "Sn(SeO3)2", "space_group": "P2_1/c", "property": "pair of antisites", "of": {"defect": "O and Se on each other's sites", "charge": 0}, "method": {"name": "r²SCAN supercell, relaxed in a fixed cell", "program": "dft", "known_error": "It wasn't checked against measurement; in our tests larger cells changed it by up to 0.52 eV, and may change it by more where the two atoms aren't neighbours or leave their sites."}, "notes": ["Two nearby atoms of unlike elements, from among O and Se, were exchanged in a supercell of 108 atoms that repeats every 12.9 Å, and all atoms were relaxed in the fixed cell.", "Only the neutral defect was calculated, though in a crystal with a gap a charged one may cost less.", "An element's sites are numbered in the order in which the structure lists them.", "The values leave out spin–orbit coupling.", "The remaining notes are on the crystal's structure and ground state.", "The gap in r²SCAN is typically 20 to 30% too narrow, by our tests."], "structure": {"cell": {"a": 4.811, "b": 8.594, "c": 7.036, "beta": 111.43}, "sites": [["Sn", "2a", 0, 0, 0], ["Se", "4e", 0.3616, 0.1509, 0.6883], ["O", "4e", 0.0827, 0.0646, 0.7433], ["O", "4e", 0.2782, 0.1567, 0.1984], ["O", "4e", 0.3493, 0.6538, 0.5794]], "relaxed_in": "r²SCAN", "starting_structure": "a calculated one from the Materials Project"}, "values": {"energy_to_exchange_two_nearby_atoms_eV": 6.87}, "ground_state": {"method": "r²SCAN", "program": "dft", "energy_above_hull_meV_per_atom": 0, "magnetic_order": "none"}, "notes_on_the_results": {"notes": ["The cheapest pair is O3–Se (1.72 Å), whose exchange takes 6.87 eV.", "The mean distance to the atoms that were nearest to each site goes from 1.72 to 2.21 Å with Se on O3's site (1 O) and from 1.71 to 1.69 Å with O on Se's site (2 O and 1 Se, which end at 1.40 to 2.21 Å). Those atoms are each site's nearest before the swap, and needn't be so afterwards. The distances that shorten by 0.4 Å or more, to under 3.6 Å, are 1 O–Se from 2.94 to 2.13 Å, 1 Se–Se from 3.65 to 3.17 Å, 2 O–Sn from 3.49 to 3.07 Å, 1 O–Sn from 4.13 to 3.44 Å, 1 O–Se from 4.06 to 3.43 Å, 2 O–O from 3.87 to 3.35 Å and 3 more, which may include new bonds. In all, 2 O and 1 Se move by 0.6 to 0.7 Å.", "The crystal's gap in r²SCAN is 4.00 eV, and the swap leaves 2.0 electrons in it, about 0.5 eV above the valence band, and 2.0 electrons in it, about 1.0 eV above the valence band, and 2.0 empty states in it, about 3.6 eV above the valence band.", "A learned potential (PET-OMat) finds the crystal itself ready to distort, which may be its own error, so DFT started from the undistorted crystal. Other minima weren't looked for, and one may be lower. Also relaxed: O1–Se (1.70 Å), 0.12 eV higher; O2–Se (1.71 Å), 0.34 eV higher. The relaxation kept any symmetry that the pair has, which may be all that stops its atoms from going back."]}, "run_times": {"this_property": ["The learned potential PET-OMat, relaxations of a supercell with an antisite pair (108 atoms, 3 defect positions): 3.6 min on 16 vCPUs (AMD EPYC).", "r²SCAN relaxation in a fixed cell, 4 runs (108 atoms, 4 k-points): from 85 s (7 steps) to 3.0 min (13 steps) on 16 vCPUs (Intel Xeon), summing to 9.0 min.", "r²SCAN single point, 8 runs (108 atoms): from 62 s (4 k-points, spin-polarised) to 92 s (12 k-points) on 16 vCPUs (Intel Xeon), summing to 10 min.", "r²SCAN single point, 2 runs (18 atoms): 13 s (24 k-points) and 20 s (72 k-points) on 4 vCPUs (Intel Xeon).", "Together these used 6.2 vCPU-hours.", "Its runs, timed or not, include those on the perfect crystal."]}}